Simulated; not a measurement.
{"material": "amorphous Ga₀.₉Si₀.₁O₁.₅₅ on monolayer MoS₂", "family": "amorphous insulators on monolayer channels", "design": {"channel": "MoS2", "host": "Ga", "guest": "Si", "share": 0.1, "nitrogen": 0}, "what": "band alignment of amorphous Ga₀.₉Si₀.₁O₁.₅₅ and monolayer MoS₂, as the mean of 16 stacks", "method": "A stack is periodic, with one perfect trigonal prismatic sheet of 12 formula units between the two faces of a film of the insulator. The film was melted and quenched alone by the learned potential PET-MAD, with every mass set to 25 u, and four hydrogens on each face, which extra anions balance (two H₂O in an oxide). Restraints kept it within 21 Å, the anions apart, and each hydrogen on an anion near its face. That potential, with D3's dispersion, laid the sheet on the film and set the stack's height. Then r²SCAN+rVV10 relaxed its atoms for up to about eight steps at Γ, and r²SCAN at one other k-point lined up the sheet and the film's middle by the potentials at their atoms. The insulator's edges are medians over 6 cells of the glass alone, which PET-MAD quenched and r²SCAN relaxed. They are from PBE0 with 1/ε∞ of exact exchange, in one snapshot of PET-MAD's zero-point and 300 K vibrations. The sheet is cut from the 2H crystal, as r²SCAN+rVV10 relaxes that. Its edges are the free sheet's in HSE06, each moved as spin–orbit coupling moves r²SCAN's. The code is our DFT code, but for the crystal, the spin–orbit shifts and the glass's ε∞, which are VASP's. The optical permittivity is from r²SCAN in VASP.", "check_against_measurements": {"summary": "This method failed its check, against 20 barriers for holes by photoemission on MoS₂ and WS₂ of one or more layers. A change of insulator was 1.31 eV off (root mean square), where 0.5 was allowed and predicting no change gives 1.28. The values were 1.0 eV off, and the worst, one each of TiO₂ and ZnO, 2.5 eV. Three changes of channel on silica were 0.95 eV off, against 0.57. Six conduction edges by internal photoemission were from 0.4 eV too low to 1.4 eV too high. These figures are from before hydrogen was tethered to the anions in the melt. The channel's gap, which the barrier for electrons subtracts, is unchecked, as are the density, the permittivity and the bonds.", "properties": {}}, "caveats": ["The barriers rest on the dipoles of the film's faces, which the potential and the assumed amount of hydrogen set, and the standard errors leave that out. The potential feels no long-range field, and nothing keeps a film unpolarised. So a stack's barriers are for the film's middle, between faces whose own can differ by 2 eV. An insulator that is grown on a sheet may meet it quite differently, and its screening of the sheet's gap isn't included.", "A stack has a gap if r²SCAN gives it over 0.3 eV at its one k-point. The others are averaged in, and the mean is unsound if they are the majority.", "By our own rule, a cell is partly crystallised if its cations' strongest Bragg peak is over half a perfect crystal's. Glassy ones have 0.15 to 0.4 of it, and some lie between.", "The hybrid's gaps of these glasses can miss those of real films by about 2 eV either way. Silica's is 9.9 eV against a measured 8.9 (Afanas'ev and Stesmans, 2000).", "The quick quench leaves defects in some films, such as molecules of water, or silicon with under four anions."], "percent_of_stacks_with_a_gap": 100.0, "channel_gap_ev": 2.088, "values": {"electron_barrier_ev": 0.382, "hole_barrier_ev": 2.694, "insulator_gap_ev": 5.164, "density_g_cm3": 4.501, "optical_permittivity": 3.117}, "standard_errors_of_sampling": {"electron_barrier_ev": 0.107, "hole_barrier_ev": 0.116, "insulator_gap_ev": 0.106, "density_g_cm3": 0.07, "optical_permittivity": 0.043}, "standard_deviation_between_stacks_ev": 0.374, "with_the_glass_edges_from": {"r2scan": {"electron_barrier_ev": -0.453, "hole_barrier_ev": 1.119}, "hse06": {"electron_barrier_ev": -0.095, "hole_barrier_ev": 1.929}, "dielectric_dependent_pbe0_at_rest": {"electron_barrier_ev": 0.507, "hole_barrier_ev": 2.808}}, "partly_crystallised_but_counted_with_the_rest": {"stacks": "0 of 16", "cells_of_the_glass": "0 of 6"}, "estimate_for_four_sheets": {"how": "No such stack was calculated. Four free sheets' edges are placed by the potentials at their outermost sheet's atoms, in the monolayer's line-up. They are from a 6×6 k-mesh, which can widen the gap by about 0.1 eV.", "electron_barrier_ev": 0.39, "hole_barrier_ev": 3.234, "channel_gap_ev": 1.541}, "definitions": "The barrier for holes is the channel's valence edge less the insulator's, and that for electrons is the insulator's conduction edge less the channel's. By our own rule, the glass's valence edge passes over one filled level for every 20 anions, which in oxides usually puts it 0.2 to 0.7 eV under the highest, and with nitrogen can put it further. Its conduction edge passes over up to as many empty levels that are spread over fewer than ten atoms.", "run_times": ["r²SCAN and HSE06 on the channel in our DFT code, 2 runs (3 to 12 atoms): 8 to 30 s each on 16 vCPUs (AMD EPYC, Intel Xeon).", "melt, quench and vibrations of the glass with PET-MAD, 6 runs (125 atoms): 2,671 to 3,158 s each on 4 vCPUs (AMD EPYC).", "r²SCAN relaxation of the glass in our DFT code, 6 runs (125 atoms): 157 to 601 s each on 16 vCPUs (AMD EPYC, Intel Xeon).", "levels of the glass in our DFT code, once with HSE06 and twice with dielectric-dependent PBE0, 6 runs (125 atoms): 372 to 672 s each on 16 vCPUs (AMD EPYC).", "melt and quench of the film with PET-MAD, 16 runs (147 atoms): 2,360 to 4,564 s each on 4 vCPUs (AMD EPYC).", "relaxation of the sheet on the film with PET-MAD and D3, 16 runs (183 atoms): 611 to 953 s each on 4 vCPUs (AMD EPYC).", "r²SCAN+rVV10 relaxation of the stack in our DFT code, 16 runs (183 atoms): 59 to 314 s each on 16 vCPUs (AMD EPYC)."]}